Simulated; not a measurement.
{"material": "amorphous HfSiO₄ on Si₃Ge", "family": "amorphous insulators on silicon, germanium and other cubic channels", "design": {"channel": "Si3Ge", "host": "Si", "guest": "Hf", "share": 0.5, "nitrogen": 0}, "what": "one periodic stack of amorphous HfSiO₄ and Si₃Ge(001), with two interfaces", "formula": "Hf20Ge24O96Si84", "method": "A stack is periodic, with two abrupt interfaces on Si₃Ge(001), and has no native oxide, interlayer, hydrogen or fixed charge. The insulator has just enough extra anions to take the electrons of the faces' cut bonds. The channel is an unstrained, ordered cell of eight atoms, and not a random alloy. The insulator was melted and quenched between the faces by the learned potential PET-MAD, with every mass set to 25 u, under restraints that keep the channel whole, its back bonds free of anions, the anions apart and the film unpolarised. Then r²SCAN relaxed it for up to about eight steps at one k-point, with the channel's inner planes held, and lined up the two sides by the potentials at their atoms. The insulator's edges are medians over 6 cells of the glass alone, which PET-MAD quenched and r²SCAN relaxed. They are from PBE0 with 1/ε∞ of exact exchange, in one snapshot of PET-MAD's zero-point and 300 K vibrations. The channel's edges are HSE06's at r²SCAN's lattice, with the valence edge raised as spin–orbit coupling raises r²SCAN's. The code is our DFT code, but for the channel's lattice and spin–orbit shift and the glass's ε∞, which are VASP's.", "check_against_measurements": {"summary": "This method failed its check, against internal photoemission from one group on 12 channels and photoemission from seven groups on silicon. Between channels, a change in the insulator's conduction edge over the channel's valence edge was 0.68 eV off (root mean square), where 0.5 was allowed and predicting no change gives 0.70. A change of insulator was 0.69 eV off for electrons, against 0.64, and 0.87 for holes, against 0.92. Without silica, both were about twice as far off as predicting no change. Against internal photoemission, the conduction edges of insulators other than silica lay 0.5 eV too low on silicon, on average, and 0.5 eV too high on germanium. Barriers for holes were 0.7 eV too high on average, and Al₂O₃'s and HfO₂'s on silicon 0.9 to 2.3 eV too high. Nine of the alloy channels weren't compared, SiGe among them. The channel's gap, which the barrier for electrons subtracts, is unchecked, as are the density, the permittivity and the bonds.", "properties": {}}, "caveats": ["The potential feels no long-range field, and it sets where the ions near the interface end up, and so the interface's dipole. Melting eight pairs again in r²SCAN moved their mean barriers by up to 0.7 eV, and the standard errors leave that out.", "A stack has a gap if r²SCAN gives it over 0.3 eV at its one k-point. The others are averaged in, and the mean is unsound if they are the majority.", "By our own rule, a cell is partly crystallised if its cations' strongest Bragg peak is over half a perfect crystal's. Glassy ones have 0.15 to 0.4 of it, and some lie between.", "The hybrid's gaps of these glasses can miss those of real films by about 2 eV either way. Silica's is 9.9 eV against a measured 8.9 (Afanas'ev and Stesmans, 2000)."], "against_photoemission": "This very pair wasn't compared. In the check's Si₀.₆Hf₀.₄O₂ on Si, the insulator's conduction edge over the channel's valence edge is 0.28 eV above one group's measured value, and the barrier for holes is 1.22 eV above one group's measured value. This design may miss by another amount.", "this_stack": {"electron_barrier_ev": 1.847, "hole_barrier_ev": 4.798, "r2scan_gap_at_one_k_point_ev": 0.24}, "mean_of_all_stacks": {"electron_barrier_ev": 2.419, "hole_barrier_ev": 4.226, "percent_with_a_gap": 80.0}, "partly_crystallised": false, "strongest_bragg_peak_of_the_cations": 0.235, "mean_atom_of_the_channel_faces": {"bonds_to_insulator_anions": 2.125, "bonds_to_insulator_cations": 0.0, "bonds_along_the_face": 0.0, "share_with_under_four_bonds": 0.062}, "largest_force_left_ev_angstrom": 0.145, "quench_ps": 13.8, "structure_from_learned_potential": {"lattice_angstrom": [[10.99, 0.0, 0.0], [0.0, 10.99, 0.0], [0.0, 0.0, 32.418]], "sites_fractional": [["Si", 0.0199, 0.975, 0.4212], ["Si", 0.3017, 0.2972, 0.4299], ["Si", 0.9561, 0.4904, 0.43], ["Si", 0.2808, 0.7649, 0.4211], ["Si", 0.4745, 0.977, 0.4191], ["Si", 0.7893, 0.2491, 0.4266], ["Si", 0.5329, 0.48, 0.436], ["Si", 0.7013, 0.7247, 0.4245], ["Ge", 0.1089, 0.3631, 0.394], ["Si", 0.3749, 0.1354, 0.384], ["Ge", 0.1375, 0.8603, 0.376], ["Si", 0.3914, 0.6116, 0.3856], ["Ge", 0.6333, 0.3578, 0.3857], ["Si", 0.8874, 0.1096, 0.3822], ["Ge", 0.6102, 0.8638, 0.3773], ["Si", 0.8624, 0.6279, 0.3838], ["Si", 0.0008, 0.2461, 0.3407], ["Ge", 0.2527, 0.0076, 0.3385], ["Si", 0.9942, 0.7435, 0.3392], ["Ge", 0.2495, 0.4998, 0.343], ["Si", 0.502, 0.2486, 0.34], ["Ge", 0.7476, 0.997, 0.3397], ["Si", 0.4887, 0.7378, 0.3368], ["Ge", 0.7471, 0.4963, 0.3401], ["Si", 0.1236, 0.1264, 0.2966], ["Si", 0.3764, 0.3736, 0.2966], ["Si", 0.1236, 0.6264, 0.2966], ["Si", 0.3764, 0.8736, 0.2966], ["Si", 0.6236, 0.1264, 0.2966], ["Si", 0.8764, 0.3736, 0.2966], ["Si", 0.6236, 0.6264, 0.2966], ["Si", 0.8764, 0.8736, 0.2966], ["Si", 0.9986, 0.0014, 0.2552], ["Si", 0.2514, 0.2486, 0.2552], ["Si", 0.9986, 0.5014, 0.2552], ["Si", 0.2514, 0.7486, 0.2552], ["Si", 0.4986, 0.0014, 0.2552], ["Si", 0.7514, 0.2486, 0.2552], ["Si", 0.4986, 0.5014, 0.2552], ["Si", 0.7514, 0.7486, 0.2552], ["Ge", 0.1236, 0.3736, 0.2128], ["Si", 0.3764, 0.1264, 0.2128], ["Ge", 0.1236, 0.8736, 0.2128], ["Si", 0.3764, 0.6264, 0.2128], ["Ge", 0.6236, 0.3736, 0.2128], ["Si", 0.8764, 0.1264, 0.2128], ["Ge", 0.6236, 0.8736, 0.2128], ["Si", 0.8764, 0.6264, 0.2128], ["Si", 0.9986, 0.2486, 0.1695], ["Ge", 0.2514, 0.0014, 0.1695], ["Si", 0.9986, 0.7486, 0.1695], ["Ge", 0.2514, 0.5014, 0.1695], ["Si", 0.4986, 0.2486, 0.1695], ["Ge", 0.7514, 0.0014, 0.1695], ["Si", 0.4986, 0.7486, 0.1695], ["Ge", 0.7514, 0.5014, 0.1695], ["Si", 0.1236, 0.1264, 0.1271], ["Si", 0.3764, 0.3736, 0.1271], ["Si", 0.1236, 0.6264, 0.1271], ["Si", 0.3764, 0.8736, 0.1271], ["Si", 0.6236, 0.1264, 0.1271], ["Si", 0.8764, 0.3736, 0.1271], ["Si", 0.6236, 0.6264, 0.1271], ["Si", 0.8764, 0.8736, 0.1271], ["Si", 0.9999, 0.0032, 0.0871], ["Si", 0.2506, 0.2505, 0.0846], ["Si", 0.9996, 0.4993, 0.0849], ["Si", 0.2571, 0.7466, 0.0846], ["Si", 0.4997, 0.0018, 0.0839], ["Si", 0.7572, 0.2466, 0.0828], ["Si", 0.5043, 0.4998, 0.0852], ["Si", 0.7472, 0.7508, 0.0884], ["Ge", 0.1246, 0.3729, 0.04], ["Si", 0.3861, 0.1395, 0.0413], ["Ge", 0.1247, 0.8759, 0.0451], ["Si", 0.3891, 0.629, 0.0423], ["Ge", 0.6328, 0.3812, 0.041], ["Si", 0.9012, 0.1343, 0.0415], ["Ge", 0.6322, 0.8754, 0.0436], ["Si", 0.8619, 0.6226, 0.0483], ["Si", 0.01, 0.2776, 0.983], ["Ge", 0.2262, 0.0386, 0.0009], ["Si", 0.9823, 0.7523, 0.0105], ["Ge", 0.2869, 0.4827, 0.9977], ["Si", 0.4985, 0.2746, 0.9971], ["Ge", 0.797, 0.9717, 0.004], ["Si", 0.521, 0.7448, 0.9998], ["Ge", 0.7252, 0.536, 0.9863], ["O", 0.3442, 0.1621, 0.8893], ["O", 0.0205, 0.0735, 0.7455], ["O", 0.0243, 0.4632, 0.8382], ["O", 0.0275, 0.9713, 0.5788], ["Hf", 0.3281, 0.4419, 0.7786], ["O", 0.596, 0.9289, 0.5378], ["Si", 0.8552, 0.1944, 0.5179], ["O", 0.7452, 0.0135, 0.9546], ["O", 0.3412, 0.1112, 0.7483], ["O", 0.8521, 0.5921, 0.9547], ["Hf", 0.8258, 0.3776, 0.6871], ["O", 0.8226, 0.0694, 0.8754], ["O", 0.0418, 0.779, 0.738], ["O", 0.7789, 0.1624, 0.4696], ["Hf", 0.9453, 0.6561, 0.8526], ["Si", 0.6754, 0.4382, 0.5203], ["Si", 0.4222, 0.4761, 0.6933], ["O", 0.4997, 0.5591, 0.7257], ["Si", 0.6943, 0.1129, 0.7313], ["O", 0.2309, 0.2568, 0.4736], ["O", 0.8821, 0.2357, 0.9607], ["O", 0.5786, 0.2096, 0.9615], ["Hf", 0.9529, 0.94, 0.7117], ["O", 0.4082, 0.1863, 0.6698], ["O", 0.6894, 0.4381, 0.9412], ["Hf", 0.0143, 0.1186, 0.6126], ["O", 0.7307, 0.3692, 0.8051], ["Hf", 0.2267, 0.627, 0.8965], ["O", 0.5996, 0.4699, 0.8653], ["O", 0.9962, 0.5695, 0.4693], ["O", 0.0633, 0.6548, 0.9826], ["O", 0.5192, 0.4214, 0.6591], ["Hf", 0.7351, 0.1768, 0.933], ["O", 0.4198, 0.5923, 0.5966], ["O", 0.9231, 0.547, 0.5844], ["O", 0.4862, 0.3908, 0.801], ["O", 0.6135, 0.612, 0.4383], ["O", 0.8468, 0.783, 0.6936], ["O", 0.1694, 0.1053, 0.8081], ["O", 0.9589, 0.9936, 0.8164], ["O", 0.9727, 0.8867, 0.4582], ["Hf", 0.7408, 0.1843, 0.8343], ["Si", 0.2945, 0.042, 0.7901], ["O", 0.3523, 0.3812, 0.7229], ["O", 0.3925, 0.3654, 0.9807], ["Si", 0.3745, 0.8905, 0.9289], ["O", 0.8991, 0.7407, 0.5319], ["O", 0.1617, 0.5422, 0.6067], ["O", 0.7782, 0.9985, 0.7157], ["O", 0.817, 0.5427, 0.8721], ["Hf", 0.9085, 0.4167, 0.7935], ["O", 0.626, 0.7666, 0.7391], ["Hf", 0.1712, 0.7506, 0.7825], ["O", 0.7421, 0.4566, 0.6393], ["O", 0.631, 0.583, 0.7917], ["O", 0.6654, 0.9479, 0.6335], ["O", 0.9192, 0.2186, 0.5673], ["Si", 0.028, 0.5996, 0.6183], ["Si", 0.1526, 0.3901, 0.846], ["O", 0.0362, 0.746, 0.6128], ["O", 0.3996, 0.3994, 0.4417], ["O", 0.9905, 0.2146, 0.495], ["O", 0.6231, 0.4333, 0.5682], ["O", 0.6126, 0.6521, 0.9762], ["Si", 0.4524, 0.0835, 0.8692], ["Hf", 0.0375, 0.7417, 0.4898], ["Hf", 0.7934, 0.3386, 0.5937], ["Hf", 0.4764, 0.2744, 0.6222], ["O", 0.0235, 0.4149, 0.9589], ["O", 0.266, 0.5482, 0.9475], ["O", 0.5992, 0.7001, 0.659], ["Hf", 0.6909, 0.9703, 0.4898], ["O", 0.5831, 0.4294, 0.4829], ["O", 0.7318, 0.2439, 0.7117], ["O", 0.6596, 0.2192, 0.6055], ["O", 0.7284, 0.8132, 0.4636], ["O", 0.3644, 0.966, 0.6825], ["Hf", 0.3156, 0.0208, 0.6262], ["O", 0.3059, 0.7865, 0.9029], ["O", 0.9431, 0.4309, 0.7336], ["O", 0.6987, 0.1181, 0.7806], ["O", 0.5868, 0.1473, 0.8658], ["O", 0.054, 0.0124, 0.8904], ["O", 0.1233, 0.1779, 0.9667], ["Hf", 0.6743, 0.8407, 0.6841], ["Si", 0.3063, 0.5165, 0.616], ["Si", 0.9929, 0.5579, 0.9522], ["O", 0.7689, 0.3063, 0.883], ["O", 0.7793, 0.0721, 0.5366], ["O", 0.1966, 0.7244, 0.4586], ["Si", 0.8279, 0.6357, 0.5546], ["O", 0.5615, 0.0626, 0.7159], ["Si", 0.4173, 0.0837, 0.7067], ["O", 0.9049, 0.2799, 0.6431], ["O", 0.3181, 0.5425, 0.6661], ["O", 0.444, 0.8315, 0.9678], ["O", 0.1355, 0.7875, 0.5382], ["Si", 0.6247, 0.6214, 0.7429], ["O", 0.2661, 0.6091, 0.7699], ["O", 0.3383, 0.3732, 0.6045], ["O", 0.9002, 0.8257, 0.8678], ["O", 0.9406, 0.2291, 0.8047], ["O", 0.1114, 0.0774, 0.442], ["O", 0.3731, 0.8774, 0.4347], ["O", 0.2589, 0.4902, 0.8567], ["O", 0.459, 0.0959, 0.5945], ["O", 0.9863, 0.011, 0.6603], ["Si", 0.7221, 0.4479, 0.8929], ["O", 0.0438, 0.6053, 0.9065], ["Si", 0.6076, 0.4564, 0.8158], ["O", 0.1263, 0.2867, 0.8797], ["Hf", 0.595, 0.5783, 0.6154], ["O", 0.4663, 0.9631, 0.8986], ["O", 0.7708, 0.5486, 0.5185], ["O", 0.748, 0.5585, 0.7211], ["Si", 0.0943, 0.2135, 0.4598], ["O", 0.1922, 0.3449, 0.8001], ["O", 0.2643, 0.9003, 0.7808], ["O", 0.1873, 0.141, 0.6205], ["O", 0.8608, 0.3761, 0.4407], ["O", 0.7148, 0.6727, 0.5835], ["Hf", 0.1746, 0.1363, 0.9072], ["Hf", 0.6354, 0.0367, 0.584], ["O", 0.1234, 0.7107, 0.8398], ["Si", 0.1061, 0.8452, 0.5824], ["O", 0.2718, 0.9919, 0.9471], ["Hf", 0.9223, 0.6345, 0.7214], ["O", 0.2361, 0.8797, 0.6043], ["O", 0.9022, 0.8547, 0.9864], ["O", 0.5547, 0.0307, 0.457], ["O", 0.7685, 0.3188, 0.5268], ["Si", 0.9329, 0.9694, 0.8658], ["O", 0.9796, 0.568, 0.6657], ["Si", 0.0261, 0.1077, 0.7935], ["O", 0.9191, 0.611, 0.7883], ["O", 0.4043, 0.0484, 0.8231]]}, "structure_after_r2scan": {"lattice_angstrom": [[10.99, 0.0, 0.0], [0.0, 10.99, 0.0], [0.0, 0.0, 32.418]], "sites_fractional": [["Si", 0.0184, 0.9814, 0.4198], ["Si", 0.3022, 0.2966, 0.4287], ["Si", 0.9549, 0.4938, 0.4286], ["Si", 0.279, 0.771, 0.4199], ["Si", 0.4727, 0.9797, 0.4191], ["Si", 0.7885, 0.2544, 0.4245], ["Si", 0.5282, 0.4895, 0.4324], ["Si", 0.7034, 0.7297, 0.4231], ["Ge", 0.1052, 0.3644, 0.3941], ["Si", 0.376, 0.1382, 0.3837], ["Ge", 0.1366, 0.8651, 0.3754], ["Si", 0.3926, 0.6167, 0.3874], ["Ge", 0.6321, 0.3608, 0.3853], ["Si", 0.8859, 0.1128, 0.3815], ["Ge", 0.6089, 0.8679, 0.3772], ["Si", 0.8633, 0.6323, 0.3835], ["Si", 0.0015, 0.2473, 0.34], ["Ge", 0.255, 0.01, 0.3379], ["Si", 0.9953, 0.745, 0.3387], ["Ge", 0.2563, 0.5054, 0.3425], ["Si", 0.5031, 0.2498, 0.3394], ["Ge", 0.7475, 0.9981, 0.3391], ["Si", 0.4898, 0.7388, 0.3366], ["Ge", 0.7489, 0.4981, 0.3398], ["Si", 0.1236, 0.1264, 0.2966], ["Si", 0.3764, 0.3736, 0.2966], ["Si", 0.1236, 0.6264, 0.2966], ["Si", 0.3764, 0.8736, 0.2966], ["Si", 0.6236, 0.1264, 0.2966], ["Si", 0.8764, 0.3736, 0.2966], ["Si", 0.6236, 0.6264, 0.2966], ["Si", 0.8764, 0.8736, 0.2966], ["Si", 0.9986, 0.0014, 0.2552], ["Si", 0.2514, 0.2486, 0.2552], ["Si", 0.9986, 0.5014, 0.2552], ["Si", 0.2514, 0.7486, 0.2552], ["Si", 0.4986, 0.0014, 0.2552], ["Si", 0.7514, 0.2486, 0.2552], ["Si", 0.4986, 0.5014, 0.2552], ["Si", 0.7514, 0.7486, 0.2552], ["Ge", 0.1236, 0.3736, 0.2128], ["Si", 0.3764, 0.1264, 0.2128], ["Ge", 0.1236, 0.8736, 0.2128], ["Si", 0.3764, 0.6264, 0.2128], ["Ge", 0.6236, 0.3736, 0.2128], ["Si", 0.8764, 0.1264, 0.2128], ["Ge", 0.6236, 0.8736, 0.2128], ["Si", 0.8764, 0.6264, 0.2128], ["Si", 0.9986, 0.2486, 0.1695], ["Ge", 0.2514, 0.0014, 0.1695], ["Si", 0.9986, 0.7486, 0.1695], ["Ge", 0.2514, 0.5014, 0.1695], ["Si", 0.4986, 0.2486, 0.1695], ["Ge", 0.7514, 0.0014, 0.1695], ["Si", 0.4986, 0.7486, 0.1695], ["Ge", 0.7514, 0.5014, 0.1695], ["Si", 0.1236, 0.1264, 0.1271], ["Si", 0.3764, 0.3736, 0.1271], ["Si", 0.1236, 0.6264, 0.1271], ["Si", 0.3764, 0.8736, 0.1271], ["Si", 0.6236, 0.1264, 0.1271], ["Si", 0.8764, 0.3736, 0.1271], ["Si", 0.6236, 0.6264, 0.1271], ["Si", 0.8764, 0.8736, 0.1271], ["Si", 0.9992, 0.0026, 0.0873], ["Si", 0.2438, 0.2532, 0.0845], ["Si", 0.9957, 0.5037, 0.0848], ["Si", 0.2565, 0.7457, 0.0856], ["Si", 0.5003, 0.0006, 0.0843], ["Si", 0.7574, 0.2454, 0.083], ["Si", 0.5029, 0.5009, 0.0855], ["Si", 0.7431, 0.7563, 0.0875], ["Ge", 0.1179, 0.379, 0.0392], ["Si", 0.3784, 0.1355, 0.043], ["Ge", 0.1188, 0.8676, 0.0459], ["Si", 0.386, 0.6297, 0.0428], ["Ge", 0.6278, 0.3778, 0.0413], ["Si", 0.9031, 0.1356, 0.0418], ["Ge", 0.6306, 0.8819, 0.0402], ["Si", 0.8586, 0.6278, 0.0474], ["Si", 0.0059, 0.2946, 0.9826], ["Ge", 0.2388, 0.0089, 0.0058], ["Si", 0.973, 0.7595, 0.0082], ["Ge", 0.278, 0.4908, 0.9982], ["Si", 0.4802, 0.2764, 0.0009], ["Ge", 0.7966, 0.9858, 0.0013], ["Si", 0.5182, 0.7405, 0.0006], ["Ge", 0.7246, 0.5346, 0.991], ["O", 0.3342, 0.1541, 0.8916], ["O", 0.0376, 0.0677, 0.7374], ["O", 0.0116, 0.4517, 0.837], ["O", 0.0263, 0.9801, 0.5751], ["Hf", 0.3225, 0.4435, 0.7767], ["O", 0.6004, 0.9345, 0.5369], ["Si", 0.8542, 0.2036, 0.5155], ["O", 0.7563, 0.0511, 0.953], ["O", 0.3599, 0.1009, 0.7475], ["O", 0.8398, 0.5812, 0.9531], ["Hf", 0.8023, 0.3726, 0.6853], ["O", 0.8232, 0.0495, 0.8586], ["O", 0.0393, 0.7733, 0.7342], ["O", 0.7772, 0.169, 0.4684], ["Hf", 0.9405, 0.6445, 0.8473], ["Si", 0.6729, 0.4481, 0.5171], ["Si", 0.4169, 0.4799, 0.6915], ["O", 0.4932, 0.5636, 0.7238], ["Si", 0.6868, 0.1047, 0.7313], ["O", 0.2326, 0.2591, 0.4728], ["O", 0.8601, 0.2768, 0.9731], ["O", 0.5558, 0.21, 0.9646], ["Hf", 0.9523, 0.9362, 0.7077], ["O", 0.419, 0.1834, 0.6699], ["O", 0.679, 0.4256, 0.9387], ["Hf", 0.0072, 0.123, 0.6104], ["O", 0.7327, 0.3653, 0.802], ["Hf", 0.2176, 0.6222, 0.8948], ["O", 0.5974, 0.4595, 0.8616], ["O", 0.9945, 0.5711, 0.4687], ["O", 0.0498, 0.6662, 0.9779], ["O", 0.5171, 0.4226, 0.6589], ["Hf", 0.7198, 0.2206, 0.9407], ["O", 0.4194, 0.5959, 0.5946], ["O", 0.9213, 0.5536, 0.5818], ["O", 0.484, 0.3899, 0.7968], ["O", 0.6174, 0.6166, 0.4373], ["O", 0.8382, 0.783, 0.6921], ["O", 0.18, 0.1093, 0.8017], ["O", 0.9862, 0.975, 0.807], ["O", 0.9686, 0.8933, 0.4567], ["Hf", 0.7234, 0.1757, 0.8354], ["Si", 0.3035, 0.0362, 0.7888], ["O", 0.3446, 0.3856, 0.7207], ["O", 0.3799, 0.3701, 0.9829], ["Si", 0.3656, 0.8808, 0.9291], ["O", 0.8993, 0.7497, 0.5305], ["O", 0.1619, 0.549, 0.603], ["O", 0.7839, 0.9988, 0.7191], ["O", 0.8081, 0.544, 0.8712], ["Hf", 0.9114, 0.3998, 0.7878], ["O", 0.6213, 0.7672, 0.7377], ["Hf", 0.1677, 0.7508, 0.7796], ["O", 0.7362, 0.4652, 0.6369], ["O", 0.6292, 0.5804, 0.7892], ["O", 0.6688, 0.9563, 0.6319], ["O", 0.9184, 0.2298, 0.5653], ["Si", 0.0289, 0.6081, 0.6145], ["Si", 0.1436, 0.383, 0.843], ["O", 0.0364, 0.7545, 0.6088], ["O", 0.3977, 0.4006, 0.4394], ["O", 0.99, 0.223, 0.493], ["O", 0.6244, 0.4447, 0.5656], ["O", 0.6089, 0.6449, 0.9778], ["Si", 0.4437, 0.0778, 0.8718], ["Hf", 0.0348, 0.7455, 0.4863], ["Hf", 0.7913, 0.35, 0.5906], ["Hf", 0.4763, 0.2773, 0.6212], ["O", 0.027, 0.4249, 0.9553], ["O", 0.2573, 0.5514, 0.9466], ["O", 0.5935, 0.7119, 0.6563], ["Hf", 0.6948, 0.9753, 0.4882], ["O", 0.5779, 0.438, 0.4808], ["O", 0.7112, 0.2351, 0.7093], ["O", 0.6554, 0.2301, 0.6028], ["O", 0.7296, 0.8175, 0.4629], ["O", 0.3569, 0.9638, 0.6786], ["Hf", 0.3111, 0.0264, 0.623], ["O", 0.2956, 0.7818, 0.9012], ["O", 0.93, 0.4223, 0.7268], ["O", 0.6755, 0.1199, 0.78], ["O", 0.5765, 0.1446, 0.8687], ["O", 0.0493, 0.0054, 0.8846], ["O", 0.0947, 0.1933, 0.9596], ["Hf", 0.6668, 0.8499, 0.6837], ["Si", 0.3053, 0.5206, 0.6135], ["Si", 0.9831, 0.5631, 0.9492], ["O", 0.7679, 0.3005, 0.8823], ["O", 0.7787, 0.0825, 0.536], ["O", 0.1936, 0.7259, 0.4568], ["Si", 0.8266, 0.644, 0.552], ["O", 0.5656, 0.0337, 0.7113], ["Si", 0.4215, 0.0727, 0.7037], ["O", 0.8904, 0.2819, 0.6416], ["O", 0.3156, 0.5472, 0.6636], ["O", 0.4364, 0.8178, 0.967], ["O", 0.1346, 0.7944, 0.5341], ["Si", 0.62, 0.6223, 0.7408], ["O", 0.2657, 0.611, 0.7675], ["O", 0.3376, 0.3761, 0.6038], ["O", 0.9003, 0.8163, 0.8583], ["O", 0.9496, 0.2178, 0.7959], ["O", 0.1105, 0.0813, 0.4418], ["O", 0.3713, 0.8815, 0.4354], ["O", 0.2497, 0.4813, 0.8552], ["O", 0.4564, 0.1013, 0.5927], ["O", 0.9682, 0.0108, 0.6557], ["Si", 0.7175, 0.4449, 0.8911], ["O", 0.0339, 0.6077, 0.9031], ["Si", 0.608, 0.4513, 0.8121], ["O", 0.1208, 0.2716, 0.8733], ["Hf", 0.5948, 0.5871, 0.6134], ["O", 0.4584, 0.9555, 0.8998], ["O", 0.7696, 0.5576, 0.5158], ["O", 0.7393, 0.5581, 0.7175], ["Si", 0.0959, 0.2188, 0.4582], ["O", 0.178, 0.3522, 0.7948], ["O", 0.2684, 0.8956, 0.7797], ["O", 0.1797, 0.144, 0.6213], ["O", 0.8575, 0.3815, 0.4398], ["O", 0.7149, 0.6804, 0.5817], ["Hf", 0.1611, 0.1301, 0.9075], ["Hf", 0.6354, 0.0438, 0.5823], ["O", 0.1198, 0.7001, 0.8353], ["Si", 0.1037, 0.8529, 0.5777], ["O", 0.2632, 0.9791, 0.9493], ["Hf", 0.9174, 0.6321, 0.7169], ["O", 0.234, 0.8879, 0.5996], ["O", 0.895, 0.8628, 0.9838], ["O", 0.5556, 0.0318, 0.457], ["O", 0.7676, 0.3287, 0.5243], ["Si", 0.9393, 0.9577, 0.8553], ["O", 0.9844, 0.579, 0.662], ["Si", 0.0392, 0.1001, 0.7858], ["O", 0.9198, 0.5965, 0.7831], ["O", 0.4043, 0.0434, 0.8246]]}, "definitions": "The barrier for holes is the channel's valence edge less the insulator's, and that for electrons is the insulator's conduction edge less the channel's. By our own rule, the glass's valence edge passes over one filled level for every 20 anions, which in oxides usually puts it 0.2 to 0.7 eV under the highest, and with nitrogen can put it further. Its conduction edge passes over up to as many empty levels that are spread over fewer than ten atoms.", "run_times": ["r²SCAN and HSE06 on the channel's crystal in our DFT code (8 atoms): 120 s on 16 vCPUs (Intel Xeon).", "melt, quench and vibrations of the glass with PET-MAD, 6 runs (108 atoms): 848 to 2,033 s each on 4 vCPUs (AMD EPYC, Intel Xeon).", "r²SCAN relaxation of the glass in our DFT code, 6 runs (108 atoms): 125 to 521 s each on 16 vCPUs (AMD EPYC, Intel Xeon).", "levels of the glass in our DFT code, once with HSE06 and twice with dielectric-dependent PBE0, 6 runs (108 atoms): 339 to 556 s each on 16 vCPUs (AMD EPYC).", "melt and quench of the insulator on the channel with PET-MAD, 10 runs (224 atoms): 1,033 to 1,814 s each on 16 vCPUs (AMD EPYC).", "r²SCAN relaxation of the stack in our DFT code, 10 runs (224 atoms): 149 to 433 s each on 16 vCPUs (AMD EPYC, Intel Xeon)."]}